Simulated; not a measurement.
{"formula": "K4PdPu3O12", "space_group": "Im-3m", "property": "electric field gradients and quadrupole couplings", "method": {"name": "r²SCAN+U (U = 1 eV on Pu)", "program": "dft", "known_error": "In our tests on 74 crystals, none a known magnet or with a U, 83 quadrupole couplings lay typically 10% from the measured ones, but small ones can be far off, and in four salts with nearly degenerate d orbitals Fe's Mössbauer splittings were mostly 1.6 to 3 times too large."}, "notes": ["The gradients are for atoms at rest. Vzz is the tensor's principal value of largest size. A coupling is the size of eQVzz/h, for the isotope's tabulated quadrupole moment Q (Stone, IAEA, INDC(NDS)-0833, 2021). A site's number counts its element's sites in the structure's order.", "Spin–orbit coupling is left out, which can move the gradients at and beside Pu. In our tests it moved some heavy elements' by next to nothing, and Bi's in Bi₂Se₃ by over half.", "The gradients are those of the magnetic state, whose order, uneven filling of the orbitals or slight distortion can give a site a gradient or an asymmetry that the structure's symmetry forbids. Where it makes a site's atoms differ, the largest is given. An NQR line leaves out the hyperfine field of that order, which would split it.", "The remaining notes are on the crystal's structure and ground state.", "r²SCAN+U can choose the wrong magnetic order, or give one to a crystal that really has none."], "caution": "Some of these results are doubtful; see the notes after them.", "values": {"sites": {"K": {"Vzz_1e21_V_per_m2": 0.052, "asymmetry": 0.84, "Vzz_axis": "at 45° to its shortest bond (to O)", "isotope": "39K", "quadrupole_coupling_size_MHz": 0.076, "highest_NQR_line_MHz": 0.042}, "Pd": {"Vzz_1e21_V_per_m2": null}, "Pu": {"Vzz_1e21_V_per_m2": null}, "O1": {"Vzz_1e21_V_per_m2": 4.41, "asymmetry": 0.04, "isotope": "17O", "quadrupole_coupling_size_MHz": 2.73, "highest_NQR_line_MHz": 0.818}, "O2": {"Vzz_1e21_V_per_m2": 9.17, "asymmetry": 0.0, "isotope": "17O", "quadrupole_coupling_size_MHz": 5.68, "highest_NQR_line_MHz": 1.7}}}, "structure": {"cell": {"a": 8.401}, "sites": [["K", "8c", 0.25, 0.25, 0.25], ["Pd", "2a", 0, 0, 0], ["Pu", "6b", 0, 0.5, 0.5], ["O", "12d", 0.25, 0, 0.5], ["O", "12e", 0.2665, 0, 0]], "relaxed_in": "r²SCAN+U (U = 1 eV on Pu)", "starting_structure": "a calculated one from the Alexandria database"}, "ground_state": {"method": "r²SCAN+U", "program": "dft", "energy_above_hull_meV_per_atom": 69, "magnetic_order": "ferromagnetic"}, "notes_on_the_results": {"notes": ["In 10²¹ V/m², Vzz comes out as −0.05 (asymmetry 0.00) at Pd. That isn't given as a value, since it's what is left of large parts that cancel, on which our codes have disagreed.", "In 10²¹ V/m², Vzz comes out as +44.7 (asymmetry 0.01) at Pu. That isn't given as a value, since the f shell may be partly filled, and this calculation can't be relied on for which of its orbitals are filled.", "Where the asymmetry is near 1, Vzz's sign and axis say little.", "The remaining notes are on the crystal's structure and ground state.", "The ground state's moments on plutonium are the spins alone, without the orbital moments that spin–orbit coupling brings. The real moments on plutonium, and their order, may be quite different, or they may vanish.", "The electrons with a U may settle in several states, and this is the lowest that a search found in this cell.", "The crystal has moments on Pd, which has no U, and in our tests on such compounds the gap in r²SCAN+U was typically a third of HSE06's."]}, "run_times": {"this_property": ["r²SCAN+U single point with electric field gradients (20 atoms, 192 k-points, spin-polarised): 59 s on 16 vCPUs (Intel Xeon)."]}}